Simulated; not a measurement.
{"formula": "CoGa2O4", "space_group": "Imma", "property": "formation and cohesive energy", "units": {"formation energy": "eV per atom", "cohesive energy": "eV per atom"}, "notes": ["These energies are for 0 K, without zero-point motion, and without spin–orbit coupling unless their method names it.", "The starting structure is a calculated one from the Alexandria database, with 14 atoms in the primitive cell.", "The real crystal is a cubic spinel with somewhat over half its Co on octahedral sites, mixed with Ga, and the rest on tetrahedral ones. This is an ordered model with all of it on octahedral sites, in Imma, whose a and b axes lie at 45° to the cube's.", "The ground states with a U are in r²SCAN+U (U = 2.3 eV on Co) and PBE+U (U = 3.32 eV on Co).", "Each ground state has the lowest of a few collinear magnetic orders, which needn't be the real crystal's.", "A method without structure_from relaxed the crystal itself. Its time sums all of its runs on this crystal, with any search of magnetic orders. A method with structure_from starts from that ground state, whose runs its time leaves out, and so does one with relaxed_again_from, which then relaxes the crystal by its own method. Runs on elements and free atoms, which many crystals share, are mostly left out too. Machines differ, so like runs' times can differ severalfold. K-points are counted before symmetry."], "notes_on_several_methods": [{"methods": ["LDA", "BLYP", "PBE", "PBEsol", "revPBE", "RPBE", "BEEF-vdW", "optB86b-vdW", "optB88-vdW", "PBE+D3", "rev-vdW-DF2", "revPBE+D3", "rVV10", "vdW-DF-cx", "vdW-DF2", "vdW-DF3-opt2"], "note": "The ground state's runs didn't search the filling of the open d or f shell, so a state of lower energy, perhaps with a gap, may have been missed."}], "calculated": {"the local density approximation": [{"method": "LDA", "program": "our DFT code", "notes": ["Its PAW files were made for PBE, and in tests two programs' LDA formation energies typically differed by 0.01 eV per atom, and by 0.02 in oxides."], "values": {"formation energy": -1.776}, "magnetic_order": "antiferromagnetic", "vCPU_hours": 1.4, "longest_run": "Our DFT code, LDA single point with band energies (28 atoms, 336 k-points, bands at 170 k-points, spin-polarised): 66 s on 16 vCPUs (AMD EPYC)"}], "GGAs": [{"method": "BLYP", "program": "our DFT code", "values": {"formation energy": -1.525}, "magnetic_order": "antiferromagnetic", "vCPU_hours": 5.8, "longest_run": "Our DFT code, BLYP relaxation (28 atoms, 120 k-points, spin-polarised, 5 steps): 5.5 min on 16 vCPUs (Intel Xeon)"}, {"method": "PBE", "program": "VASP 6.6.1", "values": {"formation energy": -1.473}, "magnetic_order": "antiferromagnetic"}, {"method": "PBE", "program": "our DFT code", "values": {"formation energy": -1.481}, "magnetic_order": "antiferromagnetic", "vCPU_hours": 6.0, "longest_run": "Our DFT code, PBE relaxation (28 atoms, 147 k-points, spin-polarised, 8 steps): 5.1 min on 16 vCPUs (AMD EPYC)"}, {"method": "PBEsol", "program": "our DFT code", "values": {"formation energy": -1.559}, "magnetic_order": "antiferromagnetic", "vCPU_hours": 7.5, "longest_run": "Our DFT code, PBEsol relaxation (28 atoms, 150 k-points, spin-polarised, 12 steps): 10 min on 16 vCPUs (AMD EPYC)", "notes_on_the_results": {"notes": ["Its relaxed structure has space group Imm2."]}}, {"method": "PBEsol", "program": "VASP 6.6.1", "values": {"formation energy": -1.557}, "magnetic_order": "antiferromagnetic", "notes_on_the_results": {"notes": ["Its relaxed structure has space group Imm2."]}}, {"method": "revPBE", "program": "our DFT code", "values": {"formation energy": -1.348}, "magnetic_order": "antiferromagnetic", "vCPU_hours": 19, "longest_run": "Our DFT code, revPBE relaxation (28 atoms, 288 k-points, spin-polarised, 8 steps): 11 min on 16 vCPUs (AMD EPYC)"}, {"method": "RPBE", "program": "our DFT code", "values": {"formation energy": -1.34}, "magnetic_order": "antiferromagnetic", "vCPU_hours": 9.1, "longest_run": "Our DFT code, RPBE relaxation (28 atoms, 120 k-points, spin-polarised, 7 steps): 7.4 min on 16 vCPUs (AMD EPYC)"}], "GGAs with dispersion forces": [{"method": "BEEF-vdW", "program": "VASP 6.6.1", "values": {"formation energy": -1.5}, "magnetic_order": "antiferromagnetic"}, {"method": "optB86b-vdW", "program": "VASP 6.6.1", "values": {"formation energy": -1.634}, "magnetic_order": "antiferromagnetic"}, {"method": "optB88-vdW", "program": "VASP 6.6.1", "values": {"formation energy": -1.688}, "magnetic_order": "antiferromagnetic"}, {"method": "PBE+D3", "program": "our DFT code", "caution": "Some of these results are doubtful; see the notes after them.", "values": {"formation energy": -1.535}, "magnetic_order": "antiferromagnetic", "vCPU_hours": 7.4, "longest_run": "Our DFT code, PBE+D3 relaxation (28 atoms, 150 k-points, spin-polarised, 8 steps): 5.5 min on 16 vCPUs (AMD EPYC)", "notes_on_the_results": {"notes": ["D3's coefficients change steeply with this crystal's size, which may have given it a false cell, energy, modulus or magnetic order."]}}, {"method": "rev-vdW-DF2", "program": "VASP 6.6.1", "values": {"formation energy": -1.616}, "magnetic_order": "antiferromagnetic"}, {"method": "revPBE+D3", "program": "our DFT code", "caution": "Some of these results are doubtful; see the notes after them.", "values": {"formation energy": -1.458}, "magnetic_order": "antiferromagnetic", "vCPU_hours": 9.7, "longest_run": "Our DFT code, revPBE+D3 relaxation (28 atoms, 150 k-points, spin-polarised, 10 steps): 9.8 min on 16 vCPUs (AMD EPYC)", "notes_on_the_results": {"notes": ["D3's coefficients change steeply with this crystal's size, which may have given it a false cell, energy, modulus or magnetic order."]}}, {"method": "rVV10", "program": "VASP 6.6.1", "values": {"formation energy": -1.639}, "magnetic_order": "antiferromagnetic"}, {"method": "vdW-DF-cx", "program": "VASP 6.6.1", "values": {"formation energy": -1.589}, "magnetic_order": "antiferromagnetic"}, {"method": "vdW-DF2", "program": "VASP 6.6.1", "values": {"formation energy": -1.669}, "magnetic_order": "antiferromagnetic"}, {"method": "vdW-DF3-opt2", "program": "VASP 6.6.1", "values": {"formation energy": -1.646}, "magnetic_order": "antiferromagnetic"}], "meta-GGAs": [{"method": "LAK", "program": "VASP 6.6.1", "values": {"formation energy": -1.912}, "magnetic_order": "antiferromagnetic"}, {"method": "MS2", "program": "VASP 6.6.1", "values": {"formation energy": -1.665}, "magnetic_order": "antiferromagnetic", "notes_on_the_results": {"notes": ["Its formation energy is from ferromagnetic fcc Co (space group Fm-3m, not its usual form), α-Ga (space group Cmce) and O₂ molecules."]}}, {"method": "revTPSS", "program": "VASP 6.6.1", "notes": ["In our tests this functional took one or more elements, which it isn't run on, to energies that seem too low by over 0.1 eV per atom. A compound could do the same."], "values": {"formation energy": -1.566}, "magnetic_order": "antiferromagnetic"}, {"method": "r²SCAN", "program": "our DFT code", "values": {"formation energy": -1.822, "cohesive energy": 4.93}, "magnetic_order": "antiferromagnetic", "vCPU_hours": 3.8, "longest_run": "Our DFT code, r²SCAN relaxation (28 atoms, 300 k-points, spin-polarised, 6 steps): 4.5 min on 16 vCPUs (AMD EPYC)", "notes_on_the_results": {"notes": ["Its formation energy is from ferromagnetic fcc Co (space group Fm-3m, lower in r²SCAN than its usual form), α-Ga (space group Cmce) and O₂ molecules."]}}, {"method": "r²SCAN", "program": "VASP 6.6.1", "values": {"formation energy": -1.814, "cohesive energy": 4.9}, "magnetic_order": "antiferromagnetic", "notes_on_the_results": {"notes": ["Its formation energy is from ferromagnetic fcc Co (space group Fm-3m, lower in r²SCAN than its usual form), α-Ga (space group Cmce) and O₂ molecules."]}}, {"method": "r²SCAN+D3", "program": "our DFT code", "values": {"formation energy": -1.85}, "magnetic_order": "antiferromagnetic", "vCPU_hours": 3.0, "longest_run": "Our DFT code, r²SCAN+D3 relaxation (28 atoms, 300 k-points, spin-polarised, 6 steps): 4.4 min on 16 vCPUs (AMD EPYC)"}, {"method": "r²SCAN+D4", "program": "our DFT code", "values": {"formation energy": -1.869}, "magnetic_order": "antiferromagnetic", "vCPU_hours": 3.6, "longest_run": "Our DFT code, r²SCAN+D4 relaxation (28 atoms, 300 k-points, spin-polarised, 9 steps): 5.6 min on 16 vCPUs (AMD EPYC)"}, {"method": "r²SCAN+rVV10", "program": "our DFT code", "values": {"formation energy": -1.877, "cohesive energy": 5.08}, "magnetic_order": "antiferromagnetic", "vCPU_hours": 9.9, "longest_run": "Our DFT code, r²SCAN+rVV10 relaxation (28 atoms, 64 k-points, spin-polarised, 10 steps): 9.3 min on 32 vCPUs (AMD EPYC)", "notes_on_the_results": {"notes": ["Its formation energy is from ferromagnetic fcc Co (space group Fm-3m, lower in r²SCAN+rVV10 than its usual form), α-Ga (space group Cmce) and O₂ molecules."]}}], "functionals with a Hubbard U": [{"method": "PBE+U", "program": "our DFT code", "is_fitted_to_such_measurements": true, "notes": ["The reference energies of O₂, F₂, Cl₂ and each metal with a U, and most values of U, were fitted to measured formation enthalpies, which may have included this crystal's."], "values": {"formation energy": -1.89}, "magnetic_order": "antiferromagnetic", "vCPU_hours": 1.6, "longest_run": "Our DFT code, PBE+U search for the lowest filling of the orbitals (14 atoms, 16 k-points, spin-polarised, light settings): 77 s on 4 vCPUs (AMD EPYC)"}, {"method": "r²SCAN+U", "program": "our DFT code", "is_fitted_to_such_measurements": true, "notes": ["The reference energies of O₂, F₂, Cl₂ and each metal with a U, and most values of U, were fitted to measured formation enthalpies, which may have included this crystal's."], "values": {"formation energy": -1.934}, "magnetic_order": "antiferromagnetic", "vCPU_hours": 2.2, "longest_run": "Our DFT code, r²SCAN+U relaxation (14 atoms, 4×4×4 k-mesh, spin-polarised, 9 steps): 2.5 min on 16 vCPUs (Intel Xeon)"}], "hybrid functionals": [{"method": "B3LYP", "program": "our DFT code", "values": {"formation energy": -1.87}, "magnetic_order": "antiferromagnetic", "vCPU_hours": 17, "longest_run": "Our DFT code, B3LYP relaxation (28 atoms, 32 k-points, spin-polarised, 6 steps): 22 min on 16 vCPUs (AMD EPYC)"}, {"method": "HSE06", "program": "our DFT code", "values": {"formation energy": -1.847}, "magnetic_order": "antiferromagnetic", "vCPU_hours": 15, "longest_run": "Our DFT code, HSE06 relaxation (28 atoms, 32 k-points, spin-polarised, 5 steps): 16 min on 16 vCPUs (AMD EPYC)"}, {"method": "HSE06+D3", "program": "our DFT code", "values": {"formation energy": -1.892}, "magnetic_order": "antiferromagnetic", "vCPU_hours": 28, "longest_run": "Our DFT code, HSE06+D3 relaxation (28 atoms, 32 k-points, spin-polarised, 5 steps): 25 min on 16 vCPUs (Intel Xeon)"}, {"method": "HSEsol", "program": "our DFT code", "values": {"formation energy": -1.912}, "magnetic_order": "antiferromagnetic", "vCPU_hours": 18, "longest_run": "Our DFT code, HSEsol relaxation (28 atoms, 32 k-points, spin-polarised, 5 steps): 16 min on 16 vCPUs (AMD EPYC)"}, {"method": "PBE0", "program": "our DFT code", "values": {"formation energy": -1.862}, "magnetic_order": "antiferromagnetic", "vCPU_hours": 18, "longest_run": "Our DFT code, PBE0 relaxation (28 atoms, 32 k-points, spin-polarised, 5 steps): 19 min on 16 vCPUs (AMD EPYC)"}, {"method": "r²SCAN0", "program": "our DFT code", "values": {"formation energy": -2.086}, "magnetic_order": "antiferromagnetic", "vCPU_hours": 18, "longest_run": "Our DFT code, r²SCAN0 relaxation (28 atoms, 32 k-points, spin-polarised, 5 steps): 23 min on 16 vCPUs (AMD EPYC)", "notes_on_the_results": {"notes": ["Its formation energy is from hcp Co (space group P6_3/mmc, antiferromagnetic in the lowest state that our search found in r²SCAN0, unlike the real metal), α-Ga (space group Cmce) and O₂ molecules."]}}, {"method": "r²SCANh", "program": "our DFT code", "values": {"formation energy": -1.933}, "magnetic_order": "antiferromagnetic", "vCPU_hours": 16, "longest_run": "Our DFT code, r²SCANh relaxation (28 atoms, 32 k-points, spin-polarised, 6 steps): 16 min on 16 vCPUs (AMD EPYC)"}]}, "without_a_value": [{"methods": ["AM05 in VASP"], "why": "It ran, and gave no value of this that we count. Its report says: Elemental O couldn't be calculated in AM05, so there is no formation energy."}, {"methods": ["r²SCAN in ABINIT"], "why": "It gave no result. It was stopped before it finished."}, {"methods": ["SCAN in VASP"], "why": "Our set-up doesn't run it."}, {"methods": ["r²SCAN-L in VASP"], "why": "Our set-up doesn't run it."}, {"methods": ["OFR2 in VASP"], "why": "Our set-up doesn't run it."}]}